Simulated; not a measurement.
{"formula": "AgRhS2", "space_group": "R3m", "property": "orbital make-up of the electronic states", "method": {"name": "r²SCAN, with Löwdin's projections of the states", "program": "our DFT code", "known_error": "In our tests on 61 crystals, our DFT code and VASP agreed within 0.05 eV on a centre and 1 point on a share nine times in ten, but another choice of orbitals often changes a share by 10 to 60% of itself, and typically moves a centre by 0.1 eV, or by 0.3 for an early metal's d and 0.7 for a metal's p."}, "notes": ["Our DFT code projects the states on free atoms' orbitals, made orthogonal by Löwdin's method, and our own script averages over energy, so counts and shares are approximate.", "A shell's centre is the mean energy of the middle 80% of its filled states, over all its element's atoms, and its marks are the means around their 10% and 90% points. Its count includes its share of the bonds, so a formally empty shell has one too.", "Energies are from the valence-band top, and states are counted down to −12 eV, or −17 for S 3p. A shell may have gaps between its marks, so its centre is a mean and needn't be a level. Weight in a distant band can pull a mark far out, and the centre too.", "The shares of the highest filled and the lowest empty state are means over any states that are degenerate with them. Those within 0.3 eV can differ, since a flatter band nearby can outweigh that state.", "The rest of the states lies in shells that aren't named, such as most elements' outer s, or in no orbital, as between the atoms. Most metals' empty p shells aren't projected on, so their neighbours' counts and shares take in part of that weight.", "The remaining notes are on the crystal's structure and ground state.", "r²SCAN puts Cu's and Ag's filled d levels too high, so such a compound's gap is typically 0.6 to 1.1 eV too narrow, and can close."], "caution": "The crystal's structure or ground state is in some doubt; see the notes after the results.", "values": {"filled_shells": {"Ag 4d": {"electrons_per_atom": 9.8, "centre_eV": -3.68, "lower_mark_eV": -5.0, "upper_mark_eV": -2.3}, "Rh 4d": {"electrons_per_atom": 7.8, "centre_eV": -2.55, "lower_mark_eV": -5.4, "upper_mark_eV": -0.6}, "S 3p": {"electrons_per_atom": 4.5, "centre_eV": -3.73, "lower_mark_eV": -6.0, "upper_mark_eV": -0.6}}, "shares_within_0.3_eV_of_the_valence_band_top_percent": {"S 3p": 48, "Rh 4d": 41, "Ag 4d": 7, "the rest": 3}, "shares_within_0.3_eV_of_the_conduction_band_bottom_percent": {"Rh 4d": 43, "S 3p": 24, "Ag 4d": 2, "the rest": 30}, "shares_of_the_highest_filled_state_percent": {"Rh 4d": 52, "S 3p": 40, "Ag 4d": 5, "the rest": 3}, "shares_of_the_lowest_empty_state_percent": {"Rh 4d": 46, "S 3p": 14, "Ag 4d": 3, "the rest": 37}}, "structure": {"cell": {"a": 3.545, "c": 20.016}, "sites": [["Ag", "3a", 0, 0, 0], ["Rh", "3a", 0, 0, 0.1541], ["S", "3a", 0, 0, 0.4235], ["S", "3a", 0, 0, 0.8793]], "relaxed_in": "r²SCAN", "starting_structure": "a calculated one from the Alexandria database"}, "ground_state": {"method": "r²SCAN", "program": "our DFT code", "energy_above_hull_meV_per_atom": 38, "magnetic_order": "none"}, "notes_on_the_results": {"notes": ["The remaining notes are on the crystal's structure and ground state.", "The crystal lies 38 meV per atom above another structure of this formula, one from OQMD in space group P2_1/m."]}, "run_times": {"this_property": ["Our DFT code, r²SCAN single point with density of states (4 atoms, 10×10×10 k-mesh, 18×18×18 k-mesh for the density of states): 44 s on 4 vCPUs (AMD EPYC)."]}}